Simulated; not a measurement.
{"formula": "Cs3LaU2Se9", "space_group": "P-3m1", "property": "orbital make-up of the electronic states", "method": {"name": "r²SCAN+rVV10, with Löwdin's projections of the states", "program": "our DFT code", "known_error": "In our tests on 61 crystals, our DFT code and VASP agreed within 0.05 eV on a centre and 1 point on a share nine times in ten, but another choice of orbitals often changes a share by 10 to 60% of itself, and typically moves a centre by 0.1 eV, or by 0.3 for an early metal's d and 0.7 for a metal's p."}, "notes": ["Our DFT code projects the states on free atoms' orbitals, made orthogonal by Löwdin's method, and our own script averages over energy, so counts and shares are approximate.", "A shell's centre is the mean energy of the middle 80% of its filled states, over all its element's atoms, and its marks are the means around their 10% and 90% points. Its count includes its share of the bonds, so a formally empty shell has one too.", "Energies are from the valence-band top, and states are counted down to −12 eV, or −17 for Cs 5p, La 5d, U 6d and Se 4p. A shell may have gaps between its marks, so its centre is a mean and needn't be a level. Weight in a distant band can pull a mark far out, and the centre too.", "In reality the 5f states of U are much changed by spin–orbit coupling and by correlation, which are left out, so their figures are only a rough guide.", "The shares of the highest filled and the lowest empty state are means over any states that are degenerate with them. Those within 0.3 eV can differ, since a flatter band nearby can outweigh that state.", "The rest of the states lies in shells that aren't named, such as most elements' outer s, or in no orbital, as between the atoms. Most metals' empty p shells aren't projected on, so their neighbours' counts and shares take in part of that weight.", "The empty d shell of Cs isn't projected on, so the other atoms' shares take in part of that weight.", "The d shells of La and U are wide enough to take in part of the neighbours' states, so their weight in the filled states can be too high.", "The f shell of La is empty in the free atom, so its count is mixed in from other states, and its weight in the filled states depends much on the projection.", "These states are calculated without spin–orbit coupling, which would split Cs 5p and Se 4p, and could mix or swap the make-up of the band edges.", "The remaining notes are on the crystal's structure and ground state.", "The ground state's two gaps alone don't show whether spin–orbit coupling has inverted the bands.", "With spin–orbit coupling a gap in r²SCAN+rVV10 is usually too narrow, unless the bands are inverted, so it needn't be nearer the real one than the gap without."], "caution": "The crystal's structure or ground state is in some doubt; see the notes after the results.", "values": {"filled_shells": {"Cs 5p": {"electrons_per_atom": 6.0, "centre_eV": -7.94, "lower_mark_eV": -8.0, "upper_mark_eV": -7.9}, "La 5d": {"electrons_per_atom": 1.9, "centre_eV": null, "lower_mark_eV": null, "upper_mark_eV": -1.5}, "La 4f": {"electrons_per_atom": 0.2, "centre_eV": -1.43, "lower_mark_eV": -3.8, "upper_mark_eV": -0.6}, "U 6d": {"electrons_per_atom": 2.9, "centre_eV": null, "lower_mark_eV": null, "upper_mark_eV": -2.1}, "U 5f": {"electrons_per_atom": 2.9, "centre_eV": -1.56, "lower_mark_eV": -2.3, "upper_mark_eV": -0.8}, "Se 4p": {"electrons_per_atom": 4.4, "centre_eV": -2.0, "lower_mark_eV": -3.4, "upper_mark_eV": -0.7}}, "shares_within_0.3_eV_of_the_valence_band_top_percent": {"Se 4p": 92, "U 5f": 6, "La 4f": 1, "the rest": 1}, "shares_within_0.3_eV_of_the_conduction_band_bottom_percent": {"U 5f": 90, "Se 4p": 6, "U 6d": 1, "La 5d": 1, "the rest": 1}, "shares_of_the_highest_filled_state_percent": {"Se 4p": 99, "U 5f": 1}, "shares_of_the_lowest_empty_state_percent": {"U 5f": 100}}, "structure": {"cell": {"a": 7.793, "c": 9.609}, "sites": [["Cs", "1a", 0, 0, 0], ["Cs", "2d", "1/3", "2/3", 0.3364], ["La", "1b", 0, 0, 0.5], ["U", "2d", "1/3", "2/3", 0.8391], ["Se", "3e", 0.5, 0, 0], ["Se", "6i", 0.1744, 0.8256, 0.6823]], "relaxed_in": "r²SCAN+rVV10", "starting_structure": "a calculated one from the Alexandria database"}, "ground_state": {"method": "r²SCAN+rVV10", "program": "our DFT code", "energy_above_hull_meV_per_atom": 84, "magnetic_order": "none"}, "notes_on_the_results": {"notes": ["Part of La 5d lies far down, among the s bands, which pull its lower mark down to −11.7 eV, and can pull its centre too, which comes out at −3.38 eV, so neither is given as a value.", "Part of U 6d lies far down, among the s bands, which pull its lower mark down to −12.3 eV, and can pull its centre too, which comes out at −4.35 eV, so neither is given as a value.", "The highest energy at which Cs 5p holds most of the states is −7.83 eV, and the next band begins 3.75 eV above that.", "The remaining notes are on the crystal's structure and ground state.", "In r²SCAN+rVV10, a gap as narrow as this crystal's is often half the real one, or less."]}, "run_times": {"this_property": ["Our DFT code, r²SCAN+rVV10 single point with density of states (15 atoms, 75 k-points, 486-point k-mesh for the density of states): 63 s on 16 vCPUs (Intel Xeon)."]}}